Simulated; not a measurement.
{"material": "amorphous Al₅₇Si₃₆Y₇ oxide", "nominal_atomic_percent": {"Al": 21.27, "O": 62.69, "Si": 13.43, "Y": 2.61}, "how_its_cells_were_made": "The learned potential PET-MAD-S 1.6 cooled 6 melts of about 100 atoms (starting temperature 3900 to 4100 K) at 85 to 91 K/ps, with its pressure corrected to DFT's, to 45% of their starting temperature, and then to 300 K in a few ps. VASP, in r²SCAN+rVV10 without spin, then relaxed each glass's atoms and volume at 0 K. Springs kept the hot anions from pairing. So fast a quench leaves more disorder than a real glass has, and the composition may really crystallise or unmix.", "cells": 6, "density": {"method": "The volume that VASP's r²SCAN+rVV10 gave after the learned potential's quench.", "known_error": "It was 4% from the measured density (root mean square) in 45 oxide glasses and dense films.", "g_per_cm3": 2.96}, "thermal_conductivity": {"method": "Calculated by the harmonic theory of Allen and Feldman, in r²SCAN+rVV10 without spin, by our plane-wave PAW DFT code. That relaxed each cell's atoms again at its volume, to 0.003 eV/Å, and found its force constants by perturbation theory, at 500 eV and Γ. They were interpolated to 4×4×4 wavevectors, with the long-ranged forces of the Born charges. A mode's diffusivity sums its couplings to the others by the heat flux, and we gave that sum's delta function a Gaussian's standard deviation of 1.4 to 1.5 meV, which is four spacings of the lower half of the modes. The modes have Bose–Einstein statistics, and the structure is frozen at every temperature. Anharmonicity, the long free paths of sound waves, any electrons' heat and a film's interfaces are left out.", "known_error": "It usually reads low, and it failed its check on films. For about 55 bulk oxide glasses at room temperature, it gave a median 0.8 of the measured value, and 0.65 to 1.1 for eight in ten. About a quarter of those were measured as diffusivities, which we multiplied by our own heat capacities. For 19 oxide and nitride films the median was 0.8 too, but that range was 0.5 to 1.6, and it predicted the changes between one laboratory's films no better than assuming none. In–Zn and In–Ga–Zn oxides read 0.45 to 0.75, and no oxide of Hf or Zr could be checked. Other temperatures are nearly unchecked, and the cold values can be much lower still, as Si₃N₄'s was at 100 K.", "numerical_tests": "In tests on three to fourteen oxide cells each, other k-points, a higher cutoff or HSE06 moved the value at 300 K by under 2%. Twice the atoms moved Al₂O₃'s by 2%, and SiO₂'s by −1 ± 8%. VASP's force constants, with our own sum, agreed within 3% in two cells.", "at_300_k_w_per_m_k": 1.06, "its_standard_error_over_the_cells": 0.02, "by_cell_at_300_k_w_per_m_k": {"1": 0.988, "2": 1.05, "3": 1.12, "4": 1.02, "5": 1.14, "6": 1.03}, "thermal_diffusivity_at_300_k_mm2_per_s": 0.496, "by_temperature_w_per_m_k": {"100 K": 0.466, "150 K": 0.689, "200 K": 0.852, "250 K": 0.97, "300 K": 1.06, "400 K": 1.17, "500 K": 1.24, "600 K": 1.28}}, "minimum_thermal_conductivity": {"method": "Cahill and Pohl's formula, for comparison, with the speeds of sound from Voigt's averages of VASP's r²SCAN+rVV10 elastic constants. For those a learned potential proposed how the ions follow a strain.", "known_error": "For about 75 oxides and nitrides, the value at 300 K was a median 1.0 times the measured one, and 0.7 to 1.6 for eight in ten. Such cells' Young's moduli average about a fifth under the measured ones, so the speeds are probably a tenth low.", "longitudinal_and_transverse_speeds_km_per_s": [6.74, 3.76], "at_300_k_w_per_m_k": 1.2, "at_high_temperature_w_per_m_k": 1.5}, "thermodynamics": {"method": "Our harmonic sums over the same r²SCAN+rVV10 modes of our DFT code, at constant volume.", "known_error": "They weren't checked against measurements. They leave out anharmonicity, expansion, the glass transition and the configurational entropy.", "heat_capacity_j_per_g_k": {"100 K": 0.238, "150 K": 0.392, "200 K": 0.524, "250 K": 0.632, "300 K": 0.72, "400 K": 0.847, "500 K": 0.929, "600 K": 0.982}, "vibrational_entropy_at_300_k_j_per_k_and_mole_of_atoms": 14.2, "zero_point_energy_mev_per_atom": 94.4}, "vibrations": {"method": "Our sums over the same harmonic r²SCAN+rVV10 modes and Allen–Feldman diffusivities of our DFT code, with the cells pooled. A participation ratio is 1 where all atoms share a mode's energy equally.", "known_error": "They weren't checked against measurements. In four cells of various glasses, VASP's wavenumbers agreed within about 5 cm⁻¹ (root mean square). So small a cell describes the lowest band poorly, and overstates a localised mode's participation ratio.", "columns": ["per cent of the modes", "their mean diffusivity in mm²/s", "per cent of the conductivity at 300 K", "their mean participation ratio at Γ", "per cent of the infrared intensity at Γ, by the Born charges of every cell"], "by_wavenumber_per_cm": {"0 to 100": [4.1, 0.966, 12.5, 0.32, 0.5], "100 to 200": [12.5, 0.664, 25.3, 0.44, 1.7], "200 to 300": [13.9, 0.564, 22.3, 0.47, 3.3], "300 to 400": [13.7, 0.472, 16.5, 0.48, 7.8], "400 to 500": [11.4, 0.391, 9.9, 0.46, 9.7], "500 to 600": [9.1, 0.332, 5.6, 0.38, 9.1], "600 to 700": [8.3, 0.295, 3.7, 0.34, 11.3], "700 to 800": [7.4, 0.231, 2.1, 0.26, 12.8], "800 to 900": [5.4, 0.189, 1.0, 0.14, 12.5], "900 to 1000": [5.4, 0.143, 0.6, 0.11, 10.0], "1000 to 1100": [5.0, 0.165, 0.4, 0.1, 12.0], "1100 to 1200": [3.1, 0.195, 0.2, 0.08, 8.2], "1200 to 1300": [0.5, 0.159, 0.0, 0.03, 1.3]}}, "dielectric_response": {"method": "Perturbation theory in r²SCAN+rVV10 by our DFT code, on a shifted 2×2×2 mesh, with the ions' part from the harmonic modes at Γ. One soft mode can dominate that part in a cell, so these are medians over every cell.", "known_error": "These weren't themselves checked against measurements. In 356 oxide cells both constants were a median 2% above those of a method in VASP, whose static constant erred by about 25% against measured oxides. That one was 1.6 to 1.8 times too high for five of nine films with much La or Zr, and only 0.4 to 0.6 of the four highest measured constants, those of Nb₂O₅, SrTa₂O₆, LaLuO₃ and a bismuth borate.", "electronic_dielectric_constant": 2.64, "static_dielectric_constant": 7.26, "mean_born_charges_e": {"Al": 2.75, "O": -1.76, "Si": 3.18, "Y": 3.54}}, "run_times": ["r²SCAN+rVV10 relaxation, perturbation theory with a field and Allen–Feldman sums in our DFT code, 6 runs (99 to 102 atoms): 341 to 436 s each on 16 vCPUs (AMD EPYC)."]}